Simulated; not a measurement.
{"formula": "C13H16N2O4", "space_group": "P-1", "property": "electric field gradients and quadrupole couplings", "method": {"name": "r²SCAN+rVV10", "program": "dft", "known_error": "In our tests on 74 crystals, 83 quadrupole couplings of various elements lay typically 10% from the measured ones, and within 25% four times in five, though small ones can be far off."}, "notes": ["The gradients are for atoms at rest. Vzz is the tensor's principal value of largest size. A coupling is the size of eQVzz/h, for the isotope's tabulated quadrupole moment Q (Stone, IAEA, INDC(NDS)-0833, 2021). A site's number counts its element's sites in the structure's order.", "Our tests had no ²H, and no ¹⁴N in a molecule. Where water or a CH₃, NH₃ or NH₄ group turns, a measured coupling is an average, and can be far smaller."], "caution": "Some of these results are doubtful; see the notes after them.", "values": {"sites": {"C1": {"Vzz_1e21_V_per_m2": 4.52, "asymmetry": 0.06}, "C2": {"Vzz_1e21_V_per_m2": -3.25, "asymmetry": 0.87}, "C3": {"Vzz_1e21_V_per_m2": 2.04, "asymmetry": 0.37}, "C4": {"Vzz_1e21_V_per_m2": -3.63, "asymmetry": 0.05}, "C5": {"Vzz_1e21_V_per_m2": 4.71, "asymmetry": 0.3}, "C6": {"Vzz_1e21_V_per_m2": 1.56, "asymmetry": 0.15}, "C7": {"Vzz_1e21_V_per_m2": 0.92, "asymmetry": 0.6}, "C8": {"Vzz_1e21_V_per_m2": 0.69, "asymmetry": 0.45}, "C9": {"Vzz_1e21_V_per_m2": 2.88, "asymmetry": 0.14}, "C10": {"Vzz_1e21_V_per_m2": 0.73, "asymmetry": 0.6}, "C11": {"Vzz_1e21_V_per_m2": -3.01, "asymmetry": 0.1}, "C12": {"Vzz_1e21_V_per_m2": 2.05, "asymmetry": 0.35}, "C13": {"Vzz_1e21_V_per_m2": 4.51, "asymmetry": 0.11}, "H1": {"Vzz_1e21_V_per_m2": 2.66, "asymmetry": 0.07, "isotope": "2H", "quadrupole_coupling_size_MHz": 0.184, "highest_NQR_line_MHz": 0.141}, "H2": {"Vzz_1e21_V_per_m2": 2.74, "asymmetry": 0.1, "isotope": "2H", "quadrupole_coupling_size_MHz": 0.189, "highest_NQR_line_MHz": 0.147}, "H3": {"Vzz_1e21_V_per_m2": 2.72, "asymmetry": 0.03, "isotope": "2H", "quadrupole_coupling_size_MHz": 0.188, "highest_NQR_line_MHz": 0.142}, "H4": {"Vzz_1e21_V_per_m2": 2.67, "asymmetry": 0.08, "isotope": "2H", "quadrupole_coupling_size_MHz": 0.185, "highest_NQR_line_MHz": 0.142}, "H5": {"Vzz_1e21_V_per_m2": 2.79, "asymmetry": 0.04, "isotope": "2H", "quadrupole_coupling_size_MHz": 0.193, "highest_NQR_line_MHz": 0.147}, "H6": {"Vzz_1e21_V_per_m2": 2.87, "asymmetry": 0.04, "isotope": "2H", "quadrupole_coupling_size_MHz": 0.198, "highest_NQR_line_MHz": 0.151}, "H7": {"Vzz_1e21_V_per_m2": 2.91, "asymmetry": 0.06, "isotope": "2H", "quadrupole_coupling_size_MHz": 0.201, "highest_NQR_line_MHz": 0.154}, "H8": {"Vzz_1e21_V_per_m2": 2.82, "asymmetry": 0.03, "isotope": "2H", "quadrupole_coupling_size_MHz": 0.195, "highest_NQR_line_MHz": 0.147}, "H9": {"Vzz_1e21_V_per_m2": 2.85, "asymmetry": 0.04, "isotope": "2H", "quadrupole_coupling_size_MHz": 0.197, "highest_NQR_line_MHz": 0.15}, "H10": {"Vzz_1e21_V_per_m2": 2.89, "asymmetry": 0.06, "isotope": "2H", "quadrupole_coupling_size_MHz": 0.2, "highest_NQR_line_MHz": 0.153}, "H11": {"Vzz_1e21_V_per_m2": 2.84, "asymmetry": 0.03, "isotope": "2H", "quadrupole_coupling_size_MHz": 0.196, "highest_NQR_line_MHz": 0.149}, "H12": {"Vzz_1e21_V_per_m2": 2.8, "asymmetry": 0.09, "isotope": "2H", "quadrupole_coupling_size_MHz": 0.193, "highest_NQR_line_MHz": 0.15}, "H13": {"Vzz_1e21_V_per_m2": 2.79, "asymmetry": 0.1, "isotope": "2H", "quadrupole_coupling_size_MHz": 0.193, "highest_NQR_line_MHz": 0.149}, "H14": {"Vzz_1e21_V_per_m2": 2.67, "asymmetry": 0.1, "isotope": "2H", "quadrupole_coupling_size_MHz": 0.184, "highest_NQR_line_MHz": 0.143}, "H15": {"Vzz_1e21_V_per_m2": 2.84, "asymmetry": 0.14, "isotope": "2H", "quadrupole_coupling_size_MHz": 0.196, "highest_NQR_line_MHz": 0.154}, "H16": {"Vzz_1e21_V_per_m2": 2.69, "asymmetry": 0.09, "isotope": "2H", "quadrupole_coupling_size_MHz": 0.186, "highest_NQR_line_MHz": 0.144}, "O1": {"Vzz_1e21_V_per_m2": 17.3, "asymmetry": 0.7, "isotope": "17O", "quadrupole_coupling_size_MHz": 10.7, "highest_NQR_line_MHz": 2.98}, "O2": {"Vzz_1e21_V_per_m2": 15.9, "asymmetry": 0.4, "isotope": "17O", "quadrupole_coupling_size_MHz": 9.85, "highest_NQR_line_MHz": 2.87}, "O3": {"Vzz_1e21_V_per_m2": -15.0, "asymmetry": 0.07, "isotope": "17O", "quadrupole_coupling_size_MHz": 9.27, "highest_NQR_line_MHz": 2.78}, "O4": {"Vzz_1e21_V_per_m2": -17.0, "asymmetry": 0.06, "isotope": "17O", "quadrupole_coupling_size_MHz": 10.5, "highest_NQR_line_MHz": 3.15}, "N1": {"Vzz_1e21_V_per_m2": -12.8, "asymmetry": 0.12, "Vzz_axis": "at 71° to its shortest bond (to N)", "isotope": "14N", "quadrupole_coupling_size_MHz": 6.34, "highest_NQR_line_MHz": 4.96}, "N2": {"Vzz_1e21_V_per_m2": -5.76, "asymmetry": 0.92, "Vzz_axis": "at 89° to the line to its nearest atom, an H", "isotope": "14N", "quadrupole_coupling_size_MHz": 2.85, "highest_NQR_line_MHz": 2.79}}}, "structure": {"cell": {"a": 5.623, "b": 7.129, "c": 16.394, "alpha": 80.56, "beta": 91.27, "gamma": 74.48}, "sites": [["C", "2i", 0.0102, 0.3086, 0.4079], ["C", "2i", 0.027, 0.4213, 0.2653], ["C", "2i", 0.0425, 0.8908, 0.8909], ["C", "2i", 0.0932, 0.8895, 0.2686], ["C", "2i", 0.0909, 0.5385, 0.1125], ["C", "2i", 0.1421, 0.9799, 0.7487], ["C", "2i", 0.1677, 0.329, 0.9024], ["C", "2i", 0.1823, 0.1726, 0.4776], ["C", "2i", 0.1893, 0.9759, 0.1277], ["C", "2i", 0.1822, 0.4161, 0.1938], ["C", "2i", 0.207, 0.87, 0.828], ["C", "2i", 0.2617, 0.8656, 0.207], ["C", "2i", 0.3872, 0.6687, 0.3712], ["H", "2i", 0.055, 0.5396, 0.5805], ["H", "2i", 0.0982, 0.802, 0.9521], ["H", "2i", 0.0906, 0.168, 0.5356], ["H", "2i", 0.152, 0.7424, 0.6045], ["H", "2i", 0.2027, 0.2275, 0.8583], ["H", "2i", 0.1927, 0.249, 0.9659], ["H", "2i", 0.2719, 0.9623, 0.7009], ["H", "2i", 0.242, 0.0232, 0.4638], ["H", "2i", 0.3017, 0.415, 0.8927], ["H", "2i", 0.3187, 0.9561, 0.0796], ["H", "2i", 0.3464, 0.2236, 0.4859], ["H", "2i", 0.3879, 0.6121, 0.4372], ["H", "2i", 0.4442, 0.7628, 0.2201], ["H", "2i", 0.4362, 0.5461, 0.3372], ["H", "2i", 0.4936, 0.6528, 0.9057], ["H", "2i", 0.5214, 0.7549, 0.3608], ["O", "2i", 0.1417, 0.7903, 0.3477], ["O", "2i", 0.1504, 0.31, 0.3355], ["O", "2i", 0.1893, 0.4852, 0.7373], ["O", "2i", 0.233, 0.5327, 0.0555], ["N", "2i", 0.4054, 0.292, 0.2098], ["N", "2i", 0.4399, 0.7346, 0.8472]], "relaxed_in": "r²SCAN+rVV10", "starting_structure": "a measured one from the Crystallography Open Database"}, "ground_state": {"method": "r²SCAN+rVV10", "program": "dft", "energy_above_hull_meV_per_atom": 232, "magnetic_order": "none"}, "notes_on_the_results": {"notes": ["By Löwdin's projections, N1's p orbital along the axis of Vzz holds 1.61 electrons, and the two across it 1.05 each on average; N2's p orbital along the axis of Vzz holds 1.48 electrons, and the two across it 1.19 each on average. These counts move charge from anions to cations, so they compare only between sites with like neighbours, and to about 0.03 electron. In our tests such counts followed large changes of a gradient, but not always those of about 10%.", "Where the asymmetry is near 1, Vzz's sign and axis say little.", "The remaining notes are on the crystal's structure and ground state.", "Its volume ends 9% smaller than in the measured structure from which it began. The calculation leaves out thermal and zero-point expansion.", "In our tests on crystals of molecules, so narrow a gap in r²SCAN+rVV10 was typically 25 to 40% narrower than HSE06's, which may itself be too narrow."]}, "run_times": {"this_property": ["r²SCAN+rVV10 single point with electric field gradients (70 atoms, 64 k-points): 45 s on 16 vCPUs (Intel Xeon).", "r²SCAN+rVV10 single point (70 atoms, 64 k-points): 79 s on 16 vCPUs (Intel Xeon).", "Together these used 33 vCPU-minutes."]}}